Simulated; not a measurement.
{"formula": "Ca5Ag4", "space_group": "P2_1/c", "property": "electric field gradients and quadrupole couplings", "method": {"name": "r²SCAN", "program": "dft", "known_error": "In our tests on 74 crystals, 83 quadrupole couplings of various elements lay typically 10% from the measured ones, and within 25% four times in five, though small ones can be far off."}, "notes": ["The gradients are for atoms at rest. Vzz is the tensor's principal value of largest size. A coupling is the size of eQVzz/h, for the isotope's tabulated quadrupole moment Q (Stone, IAEA, INDC(NDS)-0833, 2021). A site's number counts its element's sites in the structure's order."], "caution": "Some of these results are doubtful; see the notes after them.", "values": {"sites": {"Ca1": {"Vzz_1e21_V_per_m2": 0.3, "asymmetry": 0.32, "Vzz_axis": "at 84° to its shortest bond (to Ag)", "isotope": "43Ca", "quadrupole_coupling_size_MHz": 0.292, "highest_NQR_line_MHz": 0.062}, "Ca2": {"Vzz_1e21_V_per_m2": 0.62, "asymmetry": 0.6, "Vzz_axis": "at 71° to its shortest bond (to Ag)", "isotope": "43Ca", "quadrupole_coupling_size_MHz": 0.608, "highest_NQR_line_MHz": 0.125}, "Ca3": {"Vzz_1e21_V_per_m2": 0.51, "asymmetry": 0.08, "Vzz_axis": "towards a neighbouring Ag", "isotope": "43Ca", "quadrupole_coupling_size_MHz": 0.499, "highest_NQR_line_MHz": 0.107}, "Ag1": {"Vzz_1e21_V_per_m2": 4.87, "asymmetry": 0.95}, "Ag2": {"Vzz_1e21_V_per_m2": 5.32, "asymmetry": 0.6}}}, "structure": {"cell": {"a": 8.202, "b": 8.195, "c": 7.908, "beta": 108.66}, "sites": [["Ca", "2a", 0, 0, 0], ["Ca", "4e", 0.258, 0.1735, 0.7506], ["Ca", "4e", 0.3066, 0.6761, 0.9279], ["Ag", "4e", 0.01, 0.6246, 0.1246], ["Ag", "4e", 0.4203, 0.0311, 0.1339]], "relaxed_in": "r²SCAN", "starting_structure": "a calculated one from the Open Quantum Materials Database"}, "ground_state": {"method": "r²SCAN", "program": "dft", "energy_above_hull_meV_per_atom": 12, "magnetic_order": "none"}, "notes_on_the_results": {"notes": ["At Ca1, a coarser mesh of k-points changes the gradient by 11%.", "At Ca2, a coarser mesh of k-points changes the gradient by 6%.", "At Ca3, a coarser mesh of k-points changes the gradient by 5%.", "At Ag1 and Ag2, a coarser mesh of k-points may change the gradient by up to a quarter, or by 0.04 × 10²¹ V/m² where it is small.", "Where the asymmetry is near 1, Vzz's sign and axis say little."]}, "run_times": {"this_property": ["r²SCAN single point with electric field gradients, 2 runs (18 atoms): 15 s (180 k-points) and 41 s (392 k-points) on 16 vCPUs (AMD EPYC)."]}}